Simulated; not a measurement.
{"formula": "RbIO2Cl2", "space_group": "Cmcm", "property": "electric field gradients and quadrupole couplings", "method": {"name": "r²SCAN+rVV10", "program": "dft", "known_error": "In our tests on 74 crystals, 83 quadrupole couplings of various elements lay typically 10% from the measured ones, and within 25% four times in five, though small ones can be far off."}, "notes": ["The gradients are for atoms at rest. Vzz is the tensor's principal value of largest size. A coupling is the size of eQVzz/h, for the isotope's tabulated quadrupole moment Q (Stone, IAEA, INDC(NDS)-0833, 2021).", "Spin–orbit coupling is left out, which can move the gradients at and beside I. In our tests it moved some heavy elements' by next to nothing, and Bi's in Bi₂Se₃ by over half.", "The remaining notes are on the crystal's structure and ground state.", "The gap of a halide in r²SCAN+rVV10 is typically 25 to 35% too narrow, by our tests."], "structure": {"cell": {"a": 10.143, "b": 8.163, "c": 7.829}, "sites": [["Rb", "4a", 0, 0, 0], ["I", "4c", 0, 0.4703, 0.25], ["Cl", "8g", 0.2505, 1.0056, 0.25], ["O", "8f", 0, 0.3325, 0.073]], "relaxed_in": "r²SCAN+rVV10", "starting_structure": "a calculated one from the Open Quantum Materials Database"}, "values": {"sites": {"Rb": {"Vzz_1e21_V_per_m2": 8.6, "asymmetry": 0.32, "isotope": "87Rb", "quadrupole_coupling_size_MHz": 27.8, "highest_NQR_line_MHz": 14.1}, "I": {"Vzz_1e21_V_per_m2": -53.0, "asymmetry": 0.44, "isotope": "127I", "quadrupole_coupling_size_MHz": 882, "highest_NQR_line_MHz": 255}, "Cl": {"Vzz_1e21_V_per_m2": 18.4, "asymmetry": 0.0, "Vzz_axis": "towards a neighbouring I", "isotope": "35Cl", "quadrupole_coupling_size_MHz": 36.3, "highest_NQR_line_MHz": 18.2}, "O": {"Vzz_1e21_V_per_m2": 15.7, "asymmetry": 0.09, "isotope": "17O", "quadrupole_coupling_size_MHz": 9.75, "highest_NQR_line_MHz": 2.92}}}, "ground_state": {"method": "r²SCAN+rVV10", "program": "dft", "energy_above_hull_meV_per_atom": 70, "magnetic_order": "none"}, "notes_on_the_results": {"notes": ["Among the atoms of Cl, Vzz lies along 2 different directions.", "By Löwdin's projections, Cl's p orbital along the axis of Vzz holds 1.63 electrons, and the two across it 1.96 each on average. These counts move charge from anions to cations, so they compare only between sites with like neighbours, and to about 0.03 electron. In our tests such counts followed large changes of a gradient, but not always those of about 10%."]}, "run_times": {"this_property": ["r²SCAN+rVV10 single point with electric field gradients (12 atoms, 128 k-points): 26 s on 4 vCPUs (Intel Xeon).", "r²SCAN+rVV10 single point (12 atoms, 128 k-points): 37 s on 4 vCPUs (Intel Xeon).", "Together these used 4.2 vCPU-minutes."]}}